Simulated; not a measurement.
{"pair": "N–Kr", "atomic_numbers": [7, 36], "series": ["Short-range repulsion between N and another atom", "Short-range repulsion between Kr and another atom"], "about": "The energy of two neutral atoms as they're pushed together, over that of the separate atoms in the same method. It sets how an ion scatters and slows in plasma etching, sputtering and implantation. Each value is that of the lowest electronic state found with the nuclei at rest. A real collision can be too fast to stay in that state, and can eject electrons, and in a solid the neighbours change the last few eV.", "method": "All-electron calculations in PySCF, spin-unrestricted, with scalar relativity (spin-free X2C), Gaussian nuclei, density fitting and no spin–orbit coupling. The basis is Dyall's uncontracted all-electron triple-zeta one, to which we added even-tempered diffuse functions, and d and f functions in its gaps. It has no counterpoise correction. Of the functionals, r²SCAN is the main one, and only ωB97M-V has a term for dispersion.", "search": "At each distance r²SCAN searched the spins and the numbers of filled σ, π, δ and φ orbitals, in the like double-zeta basis, with real orbitals and the symmetry C2v. It moved one electron at a time, tried the neighbouring distances' configurations and orbitals, and tried opposite spins on the two atoms. The other methods ranked up to twelve of its configurations within 2 eV of its lowest, in that basis. Its own lowest few and each of theirs were then run in the triple-zeta basis, where each method gives its lowest. They all start from r²SCAN's orbitals, so they can miss a state that it puts higher or lacks, as where Hartree–Fock would part the two spins further, or slide into another of the same symmetry. No solution's stability was tested, so one may be a saddle point, and too high. For each free atom, up to eight within 2 eV were run in every method. A d-block atom was also run from every high-spin filling of its s and d orbitals, and of their hybrids. Under about 100 eV, Hartree–Fock then made a like search of its own for the pair, and gives the lower of its two results. MP2 and CCSD(T) weren't run on that search's states.", "correlated_methods": "CCSD(T) is unrestricted MP2 in the triple-zeta basis, plus the difference between CCSD(T) and MP2 in the double-zeta one, without its highest empty orbitals. For the pair it's the lowest over the configurations that are lowest in r²SCAN, ωB97M-V or MP2. A run with an amplitude over 0.6 has broken down, and isn't counted, for the pair or for an atom. CCSD(T) also needs the same Hartree–Fock determinant in both bases. So under 100 eV it isn't given where a jump in the difference between their MP2 correlation energies suggests otherwise, as at about 0.2% of points. MP2 and CCSD(T) correlate the outer 33 of the 43 electrons, and are given only at distances where a gap still lies between those and the rest. In MP2 tests of four heavy pairs that freeze shallow shells, that raised the repulsion by up to 4% at 20 to 110 eV, and by up to 16% at a few eV.", "formulas": "ZBL, Kr–C and Molière aren't calculations of this pair. They're the general screened Coulomb formulas that simulators of sputtering and implantation use, with the last two on Firsov's screening length, as in SDTrimSP's manual (Mutzke et al., report IPP 2019-02).", "numerical_checks": "A sample of 89 pairs was searched again, about twice as widely. Atoms with open d shells are the hardest to search, and there is one such atom in 39 of those pairs, and two in 14. Of the sample's 1845 distances, the second search was over 0.05 eV lower at 5 (at worst by 0.08 eV, for Mg–La at 2.2 Å, or 4% of its energy of 2.11 eV), and the first at 4 (at worst by 0.12 eV, for Br–Zr at 2 Å, or 7.1% of its energy of -1.67 eV). At 24 test geometries of 12 pairs, a much finer grid, exact integrals on the same density, and dropping fewer nearly dependent functions each moved r²SCAN's repulsion by at most 0.004 eV, and at most 0.7%.", "lab_check": "This sort of pair hasn't been checked against measurements, which we have only for pairs of noble gases. Pairs of noble gases missed our check against 26 curves of 14 pairs, which were fitted to the scattering of fast beams between 1954 and 1974, and mostly come from one review (Leonas, Sov. Phys. Usp. 15, 266 (1973)). At the middles of those curves, from 0.4 to 78 eV, r²SCAN's closest approach is off by a mean 5.4% (the mark was 5%, the signed mean is +3.7% and the worst 13%), CCSD(T)'s by 5.4% and the ZBL formula's by 9.7%. In its changes between pairs, of a mean 0.61 Å, r²SCAN is off by 21% (the mark was a third), with the right sign in 219 of the 222 over 0.1 Å.", "doubts": ["Some of these results are doubtful; see the notes after them."], "free_atoms_in_r²SCAN": {"N": {"spin": 3, "highest_filled_level_eV": -8.89}, "Kr": {"spin": 0, "highest_filled_level_eV": -9.65}}, "energies_eV": [{"distance_Å": 0.125, "r²SCAN": 11778.3, "LDA": 11768.1, "PBE0": 11776.3, "ωB97M-V": 11778.9, "Hartree–Fock": 11783.7, "MP2": 11778.6, "CCSD(T)": 11778.9, "ZBL": 11874.2, "Kr–C": 11906.9, "Molière": 11400.3}, {"distance_Å": 0.15, "r²SCAN": 8482.2, "LDA": 8472.9, "PBE0": 8480.4, "ωB97M-V": 8482.5, "Hartree–Fock": 8486.5, "MP2": 8481.6, "CCSD(T)": 8481.8, "ZBL": 8612.8, "Kr–C": 8641.5, "Molière": 8287.4}, {"distance_Å": 0.2, "r²SCAN": 4895.9, "LDA": 4887.1, "PBE0": 4894.3, "ωB97M-V": 4896.2, "Hartree–Fock": 4900.0, "MP2": 4895.0, "CCSD(T)": 4895.2, "ZBL": 4979.2, "Kr–C": 5030.2, "Molière": 4855.8}, {"distance_Å": 0.25, "r²SCAN": 3157.7, "LDA": 3148.6, "PBE0": 3156.7, "ωB97M-V": 3158.6, "Hartree–Fock": 3164.6, "MP2": 3158.6, "CCSD(T)": 3158.9, "ZBL": 3124.6, "Kr–C": 3192.5, "Molière": 3126.2}, {"distance_Å": 0.3, "r²SCAN": 2131.1, "LDA": 2123.2, "PBE0": 2130.5, "ωB97M-V": 2132.2, "Hartree–Fock": 2138.7, "MP2": 2132.9, "CCSD(T)": 2133.4, "ZBL": 2071.6, "Kr–C": 2142.8, "Molière": 2146.1}, {"distance_Å": 0.35, "r²SCAN": 1460.7, "LDA": 1454.2, "PBE0": 1460.0, "ωB97M-V": 1461.2, "Hartree–Fock": 1466.3, "MP2": 1461.6, "CCSD(T)": 1461.7, "ZBL": 1430.2, "Kr–C": 1495.9, "Molière": 1542.3}, {"distance_Å": 0.4, "r²SCAN": 1027.7, "LDA": 1022.3, "PBE0": 1027.2, "ωB97M-V": 1028.3, "Hartree–Fock": 1032.1, "MP2": 1028.0, "CCSD(T)": 1028.3, "ZBL": 1019.1, "Kr–C": 1075.6, "Molière": 1146.0}, {"distance_Å": 0.45, "r²SCAN": 743.0, "LDA": 738.3, "PBE0": 742.6, "ωB97M-V": 743.6, "Hartree–Fock": 746.9, "MP2": 743.2, "CCSD(T)": 743.5, "ZBL": 745.0, "Kr–C": 791.7, "Molière": 872.9}, {"distance_Å": 0.5, "r²SCAN": 551.1, "LDA": 546.7, "PBE0": 550.8, "ωB97M-V": 551.7, "Hartree–Fock": 555.1, "MP2": 551.7, "CCSD(T)": 551.9, "ZBL": 556.2, "Kr–C": 593.9, "Molière": 677.5}, {"distance_Å": 0.6, "r²SCAN": 324.1, "LDA": 320.3, "PBE0": 323.8, "ωB97M-V": 324.7, "Hartree–Fock": 328.2, "MP2": 324.6, "CCSD(T)": 324.9, "ZBL": 326.0, "Kr–C": 350.1, "Molière": 424.7}, {"distance_Å": 0.7, "r²SCAN": 200.1, "LDA": 196.7, "PBE0": 199.8, "ωB97M-V": 200.4, "Hartree–Fock": 204.2, "MP2": 200.2, "CCSD(T)": 200.8, "ZBL": 201.2, "Kr–C": 216.7, "Molière": 276.1}, {"distance_Å": 0.8, "r²SCAN": 122.9, "LDA": 120.0, "PBE0": 122.6, "ωB97M-V": 123.2, "Hartree–Fock": 126.6, "MP2": 123.0, "CCSD(T)": 123.5, "ZBL": 129.0, "Kr–C": 139.3, "Molière": 183.9}, {"distance_Å": 0.9, "r²SCAN": 74.67, "LDA": 72.17, "PBE0": 74.34, "ωB97M-V": 74.8, "Hartree–Fock": 77.9, "MP2": 74.73, "CCSD(T)": 75.12, "ZBL": 85.21, "Kr–C": 92.23, "Molière": 124.7}, {"distance_Å": 1.0, "r²SCAN": 45.25, "LDA": 43.11, "PBE0": 44.95, "ωB97M-V": 45.33, "Hartree–Fock": 48.2, "MP2": 45.33, "CCSD(T)": 45.66, "ZBL": 57.63, "Kr–C": 62.51, "Molière": 85.62}, {"distance_Å": 1.1, "r²SCAN": 27.64, "LDA": 25.77, "PBE0": 27.37, "ωB97M-V": 27.69, "Hartree–Fock": 30.44, "MP2": 27.76, "CCSD(T)": 28.04, "ZBL": 39.74, "Kr–C": 43.17, "Molière": 59.42}, {"distance_Å": 1.2, "r²SCAN": 17.17, "LDA": 15.51, "PBE0": 16.94, "ωB97M-V": 17.23, "Hartree–Fock": 19.88, "MP2": 17.35, "CCSD(T)": 17.58, "ZBL": 27.87, "Kr–C": 30.25, "Molière": 41.58}, {"distance_Å": 1.3, "r²SCAN": 10.98, "LDA": 9.479, "PBE0": 10.77, "ωB97M-V": 11.04, "Hartree–Fock": 13.62, "MP2": 11.2, "CCSD(T)": 11.39, "ZBL": 19.85, "Kr–C": 21.46, "Molière": 29.31}, {"distance_Å": 1.4, "r²SCAN": 7.31, "LDA": 5.946, "PBE0": 7.137, "ωB97M-V": 7.384, "Hartree–Fock": 9.902, "MP2": 7.582, "CCSD(T)": 7.727, "ZBL": 14.32, "Kr–C": 15.36, "Molière": 20.78}, {"distance_Å": 1.5, "r²SCAN": 5.143, "LDA": 3.891, "PBE0": 4.999, "ωB97M-V": 5.222, "Hartree–Fock": 7.686, "MP2": 5.451, "CCSD(T)": 5.561, "ZBL": 10.47, "Kr–C": 11.09, "Molière": 14.81}, {"distance_Å": 1.6, "r²SCAN": 3.873, "LDA": 2.717, "PBE0": 3.752, "ωB97M-V": 3.943, "Hartree–Fock": 6.345, "MP2": 4.214, "CCSD(T)": 4.282, "ZBL": 7.736, "Kr–C": 8.052, "Molière": 10.6}, {"distance_Å": 1.8, "r²SCAN": 2.744, "LDA": 1.753, "PBE0": 2.649, "ωB97M-V": 2.762, "Hartree–Fock": 4.963, "MP2": 3.154, "CCSD(T)": 3.103, "ZBL": 4.361, "Kr–C": 4.313, "Molière": 5.494}, {"distance_Å": 2.0, "r²SCAN": 1.945, "LDA": 1.335, "PBE0": 1.959, "ωB97M-V": 2.107, "Hartree–Fock": 2.923, "MP2": 2.259, "CCSD(T)": 2.258, "ZBL": 2.551, "Kr–C": 2.346, "Molière": 2.883}, {"distance_Å": 2.2, "r²SCAN": 1.027, "LDA": 0.573, "PBE0": 1.04, "ωB97M-V": 1.12, "Hartree–Fock": 1.641, "MP2": 1.209, "CCSD(T)": 1.216, "ZBL": 1.54, "Kr–C": 1.291, "Molière": 1.528}, {"distance_Å": 2.4, "r²SCAN": 0.521, "LDA": 0.194, "PBE0": 0.533, "ωB97M-V": 0.566, "Hartree–Fock": 0.895, "MP2": 0.614, "CCSD(T)": 0.625, "ZBL": 0.955, "Kr–C": 0.717, "Molière": 0.817}, {"distance_Å": 2.6, "r²SCAN": 0.251, "LDA": 0.023, "PBE0": 0.264, "ωB97M-V": 0.269, "Hartree–Fock": 0.478, "MP2": 0.294, "CCSD(T)": 0.306, "ZBL": 0.605, "Kr–C": 0.401, "Molière": 0.44}, {"distance_Å": 2.8, "r²SCAN": 0.113, "LDA": -0.042, "PBE0": 0.125, "ωB97M-V": 0.117, "Hartree–Fock": 0.251, "MP2": 0.13, "CCSD(T)": 0.141, "ZBL": 0.39, "Kr–C": 0.226, "Molière": 0.238}, {"distance_Å": 3.0, "r²SCAN": 0.045, "LDA": -0.059, "PBE0": 0.055, "ωB97M-V": 0.043, "Hartree–Fock": 0.13, "MP2": 0.05, "CCSD(T)": 0.06, "ZBL": 0.255, "Kr–C": 0.128, "Molière": 0.13}, {"distance_Å": 3.25, "r²SCAN": 0.009, "LDA": -0.054, "PBE0": 0.016, "ωB97M-V": 0.005, "Hartree–Fock": 0.056, "MP2": 0.008, "CCSD(T)": 0.017, "ZBL": 0.152, "Kr–C": 0.063, "Molière": 0.061}], "closest_approach": {"about": "The turning point of a head-on collision with that energy in the centre-of-mass frame, by interpolating each method's energies.", "values": [{"energy_eV": 1, "distance_Å": {"r²SCAN": 2.208, "LDA": 2.084, "PBE0": 2.212, "ωB97M-V": 2.234, "Hartree–Fock": 2.364, "MP2": 2.258, "CCSD(T)": 2.26, "ZBL": 2.38, "Kr–C": 2.287, "Molière": 2.335}, "formulas'_errors_in_%_of_r²SCAN's_distance": {"ZBL": 7.8, "Kr–C": 3.6, "Molière": 5.7}, "of_the_methods_but_Hartree–Fock": {"spread_in_%_of_r²SCAN's_distance": 8.0, "against_ZBL": "all stop the atoms closer together"}}, {"energy_eV": 3, "distance_Å": {"r²SCAN": 1.745, "LDA": 1.569, "PBE0": 1.721, "ωB97M-V": 1.747, "Hartree–Fock": 1.991, "MP2": 1.833, "CCSD(T)": 1.822, "ZBL": 1.938, "Kr–C": 1.919, "Molière": 1.988}, "formulas'_errors_in_%_of_r²SCAN's_distance": {"ZBL": 11.1, "Kr–C": 9.9, "Molière": 13.9}, "of_the_methods_but_Hartree–Fock": {"spread_in_%_of_r²SCAN's_distance": 15.2, "against_ZBL": "all stop the atoms closer together"}}, {"energy_eV": 10, "distance_Å": {"r²SCAN": 1.322, "LDA": 1.289, "PBE0": 1.317, "ωB97M-V": 1.324, "Hartree–Fock": 1.397, "MP2": 1.328, "CCSD(T)": 1.332, "ZBL": 1.515, "Kr–C": 1.532, "Molière": 1.618}, "formulas'_errors_in_%_of_r²SCAN's_distance": {"ZBL": 14.6, "Kr–C": 15.9, "Molière": 22.4}, "of_the_methods_but_Hartree–Fock": {"spread_in_%_of_r²SCAN's_distance": 3.3, "against_ZBL": "all stop the atoms closer together"}}, {"energy_eV": 30, "distance_Å": {"r²SCAN": 1.083, "LDA": 1.07, "PBE0": 1.081, "ωB97M-V": 1.084, "Hartree–Fock": 1.103, "MP2": 1.084, "CCSD(T)": 1.086, "ZBL": 1.179, "Kr–C": 1.202, "Molière": 1.293}, "formulas'_errors_in_%_of_r²SCAN's_distance": {"ZBL": 8.8, "Kr–C": 11.0, "Molière": 19.4}, "of_the_methods_but_Hartree–Fock": {"spread_in_%_of_r²SCAN's_distance": 1.4, "against_ZBL": "all stop the atoms closer together"}}, {"energy_eV": 100, "distance_Å": {"r²SCAN": 0.842, "LDA": 0.836, "PBE0": 0.841, "ωB97M-V": 0.842, "Hartree–Fock": 0.849, "MP2": 0.842, "CCSD(T)": 0.843, "ZBL": 0.861, "Kr–C": 0.88, "Molière": 0.958}, "formulas'_errors_in_%_of_r²SCAN's_distance": {"ZBL": 2.3, "Kr–C": 4.5, "Molière": 13.9}, "of_the_methods_but_Hartree–Fock": {"spread_in_%_of_r²SCAN's_distance": 0.8, "against_ZBL": "all stop the atoms closer together"}}, {"energy_eV": 300, "distance_Å": {"r²SCAN": 0.616, "LDA": 0.613, "PBE0": 0.615, "ωB97M-V": 0.616, "Hartree–Fock": 0.618, "MP2": 0.616, "CCSD(T)": 0.616, "ZBL": 0.617, "Kr–C": 0.631, "Molière": 0.68}, "formulas'_errors_in_%_of_r²SCAN's_distance": {"ZBL": 0.2, "Kr–C": 2.6, "Molière": 10.5}, "of_the_methods_but_Hartree–Fock": {"spread_in_%_of_r²SCAN's_distance": 0.5, "against_ZBL": "all stop the atoms closer together"}}, {"energy_eV": 1000, "distance_Å": {"r²SCAN": 0.4041, "LDA": 0.4033, "PBE0": 0.404, "ωB97M-V": 0.4042, "Hartree–Fock": 0.4047, "MP2": 0.4041, "CCSD(T)": 0.4042, "ZBL": 0.4029, "Kr–C": 0.4116, "Molière": 0.4245}, "formulas'_errors_in_%_of_r²SCAN's_distance": {"ZBL": -0.3, "Kr–C": 1.9, "Molière": 5.1}, "of_the_methods_but_Hartree–Fock": {"spread_in_%_of_r²SCAN's_distance": 0.2, "against_ZBL": "all stop the atoms farther apart"}}, {"energy_eV": 3000, "distance_Å": {"r²SCAN": 0.2563, "LDA": 0.2559, "PBE0": 0.2562, "ωB97M-V": 0.2563, "Hartree–Fock": 0.2566, "MP2": 0.2563, "CCSD(T)": 0.2563, "ZBL": 0.2547, "Kr–C": 0.2574, "Molière": 0.2551}, "formulas'_errors_in_%_of_r²SCAN's_distance": {"ZBL": -0.6, "Kr–C": 0.4, "Molière": -0.4}, "of_the_methods_but_Hartree–Fock": {"spread_in_%_of_r²SCAN's_distance": 0.2, "against_ZBL": "all stop the atoms farther apart"}}]}, "momentum_transfer_cross_section": {"about": "The classical scattering integral of 1 − cos θ over the impact area, at that energy in the centre-of-mass frame, by our own quadrature. A calculated curve counts only where it's positive, so the pair's attraction is left out. The nuclear stopping is the energy that the moving atom loses to one at rest, integrated over the impact area, and so is that area times half its loss in a head-on collision. It's for the elements' mean masses, and leaves out electronic stopping.", "values": [{"energy_eV": 100, "area_Å²": {"r²SCAN": 2.6, "LDA": 2.56, "PBE0": 2.59, "ωB97M-V": 2.6, "Hartree–Fock": 2.64, "MP2": 2.59, "CCSD(T)": 2.6, "ZBL": 2.85, "Kr–C": 2.98, "Molière": 3.52}, "formulas'_errors_in_%_of_r²SCAN's_area": {"ZBL": 9.8, "Kr–C": 14.8, "Molière": 35.5}, "nuclear_stopping": {"N on Kr": {"energy_in_the_laboratory_eV": 117, "eV_Å²": {"r²SCAN": 74.3, "ZBL": 81.6}}, "Kr on N": {"energy_in_the_laboratory_eV": 698, "eV_Å²": {"r²SCAN": 445.0, "ZBL": 488.0}}}}, {"energy_eV": 300, "area_Å²": {"r²SCAN": 1.51, "LDA": 1.5, "PBE0": 1.51, "ωB97M-V": 1.51, "Hartree–Fock": 1.52, "MP2": 1.51, "CCSD(T)": 1.51, "ZBL": 1.52, "Kr–C": 1.6, "Molière": 1.88}, "formulas'_errors_in_%_of_r²SCAN's_area": {"ZBL": 0.8, "Kr–C": 5.6, "Molière": 24.8}, "nuclear_stopping": {"N on Kr": {"energy_in_the_laboratory_eV": 350, "eV_Å²": {"r²SCAN": 130.0, "ZBL": 131.0}}, "Kr on N": {"energy_in_the_laboratory_eV": 2095, "eV_Å²": {"r²SCAN": 776.0, "ZBL": 783.0}}}}, {"energy_eV": 1000, "area_Å²": {"r²SCAN": 0.688, "LDA": 0.685, "PBE0": 0.688, "ωB97M-V": 0.688, "Hartree–Fock": 0.69, "MP2": 0.688, "CCSD(T)": 0.688, "ZBL": 0.686, "Kr–C": 0.719, "Molière": 0.801}, "formulas'_errors_in_%_of_r²SCAN's_area": {"ZBL": -0.2, "Kr–C": 4.5, "Molière": 16.4}, "nuclear_stopping": {"N on Kr": {"energy_in_the_laboratory_eV": 1167, "eV_Å²": {"r²SCAN": 197.0, "ZBL": 197.0}}, "Kr on N": {"energy_in_the_laboratory_eV": 6983, "eV_Å²": {"r²SCAN": 1180.0, "ZBL": 1180.0}}}}, {"energy_eV": 3000, "area_Å²": {"r²SCAN": 0.3, "LDA": 0.299, "PBE0": 0.3, "ωB97M-V": 0.3, "Hartree–Fock": 0.301, "MP2": 0.3, "CCSD(T)": 0.3, "ZBL": 0.294, "Kr–C": 0.304, "Molière": 0.312}, "formulas'_errors_in_%_of_r²SCAN's_area": {"ZBL": -1.9, "Kr–C": 1.5, "Molière": 4.0}, "nuclear_stopping": {"N on Kr": {"energy_in_the_laboratory_eV": 3501, "eV_Å²": {"r²SCAN": 258.0, "ZBL": 253.0}}, "Kr on N": {"energy_in_the_laboratory_eV": 20948, "eV_Å²": {"r²SCAN": 1540.0, "ZBL": 1510.0}}}}]}, "electronic_states": {"about": "In r²SCAN. The screening is the energy as a share of the bare nuclei's repulsion. The spin is the excess of electrons with one spin over those with the other, or 2S. Where S² is well over S(S + 1), the determinant mixes several spin states, and its spin needn't be the true ground state's. Other methods' spins are given where their lowest configuration's differs. A dipole is positive if the second atom's end is. The next configuration's energy is over the lowest's, and is given only where one that was run lies within 1 eV. It has to differ in its numbers of σ, π, δ or φ electrons, or of doubly filled orbitals.", "values": [{"distance_Å": 0.125, "screening": 0.406, "electrons": "19 σ, 20 π, 4 δ", "spin": 1, "S²": 0.75, "highest_filled_level_eV": -3.82, "dipole_D": 0.08, "starts_tried": 14}, {"distance_Å": 0.15, "screening": 0.351, "electrons": "19 σ, 20 π, 4 δ", "spin": 1, "S²": 0.75, "highest_filled_level_eV": -3.78, "dipole_D": -0.11, "starts_tried": 15}, {"distance_Å": 0.2, "screening": 0.27, "electrons": "19 σ, 20 π, 4 δ", "spin": 1, "S²": 0.75, "highest_filled_level_eV": -3.68, "dipole_D": -0.28, "next_configuration_eV": 0.62, "starts_tried": 17}, {"distance_Å": 0.25, "screening": 0.218, "electrons": "19 σ, 20 π, 4 δ", "spin": 1, "S²": 0.75, "highest_filled_level_eV": -3.54, "dipole_D": -0.24, "next_configuration_eV": 0.66, "starts_tried": 17}, {"distance_Å": 0.3, "screening": 0.176, "electrons": "20 σ, 19 π, 4 δ", "spin": 1, "S²": 1.03, "highest_filled_level_eV": -3.54, "dipole_D": -0.96, "spin_in_other_methods": {"Hartree–Fock": 3, "MP2": 3, "CCSD(T)": 3}, "next_configuration_eV": 0.01, "starts_tried": 21}, {"distance_Å": 0.35, "screening": 0.141, "electrons": "20 σ, 19 π, 4 δ", "spin": 1, "S²": 1.19, "highest_filled_level_eV": -4.09, "dipole_D": -0.33, "spin_in_other_methods": {"Hartree–Fock": 3}, "next_configuration_eV": 0.17, "starts_tried": 22}, {"distance_Å": 0.4, "screening": 0.113, "electrons": "19 σ, 20 π, 4 δ", "spin": 1, "S²": 0.75, "highest_filled_level_eV": -4.02, "dipole_D": -0.77, "next_configuration_eV": 0.74, "starts_tried": 12}, {"distance_Å": 0.45, "screening": 0.0921, "electrons": "19 σ, 20 π, 4 δ", "spin": 1, "S²": 0.75, "highest_filled_level_eV": -3.44, "dipole_D": -0.58, "starts_tried": 11}, {"distance_Å": 0.5, "screening": 0.0759, "electrons": "19 σ, 20 π, 4 δ", "spin": 1, "S²": 0.75, "highest_filled_level_eV": -3.45, "dipole_D": -1.91, "starts_tried": 9}, {"distance_Å": 0.6, "screening": 0.0536, "electrons": "19 σ, 20 π, 4 δ", "spin": 1, "S²": 0.75, "highest_filled_level_eV": -4.39, "dipole_D": -3.1, "starts_tried": 7}, {"distance_Å": 0.7, "screening": 0.0386, "electrons": "20 σ, 19 π, 4 δ", "spin": 1, "S²": 0.75, "highest_filled_level_eV": -4.19, "dipole_D": -1.1, "starts_tried": 6}, {"distance_Å": 0.8, "screening": 0.0271, "electrons": "20 σ, 19 π, 4 δ", "spin": 1, "S²": 0.75, "highest_filled_level_eV": -3.89, "dipole_D": -0.4, "starts_tried": 6}, {"distance_Å": 0.9, "screening": 0.0185, "electrons": "20 σ, 19 π, 4 δ", "spin": 1, "S²": 0.75, "highest_filled_level_eV": -3.87, "dipole_D": 0.37, "starts_tried": 5}, {"distance_Å": 1.0, "screening": 0.0125, "electrons": "20 σ, 19 π, 4 δ", "spin": 1, "S²": 0.75, "highest_filled_level_eV": -3.98, "dipole_D": 1.16, "starts_tried": 5}, {"distance_Å": 1.1, "screening": 0.00838, "electrons": "20 σ, 19 π, 4 δ", "spin": 1, "S²": 0.75, "highest_filled_level_eV": -4.13, "dipole_D": 1.89, "starts_tried": 5}, {"distance_Å": 1.2, "screening": 0.00568, "electrons": "20 σ, 19 π, 4 δ", "spin": 1, "S²": 0.76, "highest_filled_level_eV": -4.25, "dipole_D": 2.48, "starts_tried": 5}, {"distance_Å": 1.3, "screening": 0.00393, "electrons": "20 σ, 19 π, 4 δ", "spin": 1, "S²": 0.76, "highest_filled_level_eV": -4.35, "dipole_D": 2.91, "starts_tried": 5}, {"distance_Å": 1.4, "screening": 0.00282, "electrons": "20 σ, 19 π, 4 δ", "spin": 1, "S²": 0.76, "highest_filled_level_eV": -4.42, "dipole_D": 3.19, "starts_tried": 5}, {"distance_Å": 1.5, "screening": 0.00213, "electrons": "20 σ, 19 π, 4 δ", "spin": 1, "S²": 0.76, "highest_filled_level_eV": -4.47, "dipole_D": 3.34, "starts_tried": 6}, {"distance_Å": 1.6, "screening": 0.00171, "electrons": "20 σ, 19 π, 4 δ", "spin": 1, "S²": 0.76, "highest_filled_level_eV": -4.53, "dipole_D": 3.38, "starts_tried": 8}, {"distance_Å": 1.8, "screening": 0.00136, "electrons": "20 σ, 19 π, 4 δ", "spin": 1, "S²": 0.76, "highest_filled_level_eV": -4.68, "dipole_D": 3.25, "next_configuration_eV": 0.8, "starts_tried": 8}, {"distance_Å": 2.0, "screening": 0.00107, "electrons": "21 σ, 18 π, 4 δ", "spin": 3, "S²": 3.76, "highest_filled_level_eV": -5.19, "dipole_D": 1.15, "next_configuration_eV": 0.54, "starts_tried": 8}, {"distance_Å": 2.2, "screening": 0.000623, "electrons": "21 σ, 18 π, 4 δ", "spin": 3, "S²": 3.76, "highest_filled_level_eV": -6.3, "dipole_D": 0.87, "starts_tried": 7}, {"distance_Å": 2.4, "screening": 0.000345, "electrons": "21 σ, 18 π, 4 δ", "spin": 3, "S²": 3.76, "highest_filled_level_eV": -7.15, "dipole_D": 0.57, "starts_tried": 7}, {"distance_Å": 2.6, "screening": 0.00018, "electrons": "21 σ, 18 π, 4 δ", "spin": 3, "S²": 3.76, "highest_filled_level_eV": -7.75, "dipole_D": 0.35, "starts_tried": 7}, {"distance_Å": 2.8, "screening": 8.73e-05, "electrons": "21 σ, 18 π, 4 δ", "spin": 3, "S²": 3.76, "highest_filled_level_eV": -8.16, "dipole_D": 0.21, "starts_tried": 7}, {"distance_Å": 3.0, "screening": 3.75e-05, "electrons": "21 σ, 18 π, 4 δ", "spin": 3, "S²": 3.75, "highest_filled_level_eV": -8.44, "dipole_D": 0.12, "starts_tried": 7}, {"distance_Å": 3.25, "screening": 8.39e-06, "electrons": "21 σ, 18 π, 4 δ", "spin": 3, "S²": 3.75, "highest_filled_level_eV": -8.66, "dipole_D": 0.06, "starts_tried": 7}]}, "convergence_with_the_basis": [{"distance_Å": 0.25, "r²SCAN_eV": {"double_zeta": 3178.3, "triple_zeta": 3157.7, "quadruple_zeta": 3156.6}, "triple_over_quadruple_in_%": 0.0}, {"distance_Å": 0.6, "r²SCAN_eV": {"double_zeta": 326.9, "triple_zeta": 324.1, "quadruple_zeta": 323.6}, "triple_over_quadruple_in_%": 0.1}, {"distance_Å": 1.1, "r²SCAN_eV": {"double_zeta": 28.18, "triple_zeta": 27.64, "quadruple_zeta": 27.56}, "triple_over_quadruple_in_%": 0.3}, {"distance_Å": 1.8, "r²SCAN_eV": {"double_zeta": 2.818, "triple_zeta": 2.744, "quadruple_zeta": 2.728}, "triple_over_quadruple_in_%": 0.6}], "against_VASP": {"about": "How close VASP's PAW files can come. These are other runs than those above: r²SCAN without spin and with Fermi smearing of 0.3 eV, for the pair and its atoms, so that both codes treat spin and occupations alike. The values are free energies. VASP had its PBE-made files, a cubic box of 11 Å and the stated cutoff. Its error is against PySCF with all electrons, and includes those of its frozen cores, its overlapping spheres, its cutoff and its box, and that of PySCF's basis. The box's reached 3.5% in tests with Cs, at 3 eV. VASP's error is given as a percentage only where the all-electron repulsion is over 3 eV. A null is a run that didn't converge or finish, as VASP's may not where its spheres overlap far.", "values": [{"distance_Å": 0.7, "all_electrons_eV": 196.8, "VASP_eV": {"N and Kr at 400 eV": 192.7, "N_h_GW and Kr_GW at 900 eV": 182.1}, "error_in_%": {"N and Kr at 400 eV": -2.1, "N_h_GW and Kr_GW at 900 eV": -7.4}}, {"distance_Å": 0.8, "all_electrons_eV": 119.7, "VASP_eV": {"N and Kr at 400 eV": 120.3, "N_h_GW and Kr_GW at 900 eV": 112.8}, "error_in_%": {"N and Kr at 400 eV": 0.6, "N_h_GW and Kr_GW at 900 eV": -5.7}}, {"distance_Å": 0.9, "all_electrons_eV": 71.39, "VASP_eV": {"N and Kr at 400 eV": 73.64, "N_h_GW and Kr_GW at 900 eV": 68.25}, "error_in_%": {"N and Kr at 400 eV": 3.2, "N_h_GW and Kr_GW at 900 eV": -4.4}}, {"distance_Å": 1.0, "all_electrons_eV": 41.98, "VASP_eV": {"N and Kr at 400 eV": 44.23, "N_h_GW and Kr_GW at 900 eV": 40.57}, "error_in_%": {"N and Kr at 400 eV": 5.4, "N_h_GW and Kr_GW at 900 eV": -3.4}}, {"distance_Å": 1.1, "all_electrons_eV": 24.39, "VASP_eV": {"N and Kr at 400 eV": 26.09, "N_h_GW and Kr_GW at 900 eV": 23.79}, "error_in_%": {"N and Kr at 400 eV": 7.0, "N_h_GW and Kr_GW at 900 eV": -2.5}}, {"distance_Å": 1.2, "all_electrons_eV": 13.97, "VASP_eV": {"N and Kr at 400 eV": 15.1, "N_h_GW and Kr_GW at 900 eV": 13.76}, "error_in_%": {"N and Kr at 400 eV": 8.1, "N_h_GW and Kr_GW at 900 eV": -1.5}}, {"distance_Å": 1.3, "all_electrons_eV": 7.833, "VASP_eV": {"N and Kr at 400 eV": 8.547, "N_h_GW and Kr_GW at 900 eV": 7.799}, "error_in_%": {"N and Kr at 400 eV": 9.1, "N_h_GW and Kr_GW at 900 eV": -0.4}}, {"distance_Å": 1.4, "all_electrons_eV": 4.233, "VASP_eV": {"N and Kr at 400 eV": 4.682, "N_h_GW and Kr_GW at 900 eV": 4.256}, "error_in_%": {"N and Kr at 400 eV": 10.6, "N_h_GW and Kr_GW at 900 eV": 0.5}}, {"distance_Å": 1.5, "all_electrons_eV": 2.133, "VASP_eV": {"N and Kr at 400 eV": 2.415, "N_h_GW and Kr_GW at 900 eV": 2.16}}, {"distance_Å": 1.6, "all_electrons_eV": 0.924, "VASP_eV": {"N and Kr at 400 eV": 1.101, "N_h_GW and Kr_GW at 900 eV": 0.943}}, {"distance_Å": 1.8, "all_electrons_eV": -0.109, "VASP_eV": {"N and Kr at 400 eV": -0.036, "N_h_GW and Kr_GW at 900 eV": -0.105}}, {"distance_Å": 2.0, "all_electrons_eV": -0.314, "VASP_eV": {"N and Kr at 400 eV": -0.28, "N_h_GW and Kr_GW at 900 eV": -0.316}}]}, "notes_on_the_results": {"doubts": ["At 0.5 Å a coupled-cluster amplitude is over 0.25, so one determinant describes the pair poorly, and MP2 and CCSD(T) are less sure there."]}, "run_times": ["a free atom's levels in PySCF, in r²SCAN and then Hartree–Fock, to choose its frozen core, 2 runs (1 atoms): 2 to 3 s each on 16 vCPUs (AMD EPYC, Intel Xeon).", "all-electron runs of a free atom in PySCF: a search of its configurations in r²SCAN, and then LDA, PBE0, ωB97M-V, Hartree–Fock, MP2 and CCSD(T), 2 runs (1 atoms): 9 to 20 s each on 16 vCPUs (AMD EPYC, Intel Xeon).", "all-electron runs of the pair at each distance in PySCF: a search of its configurations in r²SCAN, and then LDA, PBE0, ωB97M-V, Hartree–Fock, MP2 and CCSD(T) (2 atoms): 2,084 s on 16 vCPUs (AMD EPYC).", "a search of the pair's configurations, in all-electron Hartree–Fock in PySCF (2 atoms): 126 s on 16 vCPUs (AMD EPYC).", "all-electron r²SCAN single points without spin in PySCF, of the pair and its atoms (2 atoms): 54 s on 16 vCPUs (Intel Xeon)."]}